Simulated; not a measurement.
{"formula": "Na2LiTlCl4", "space_group": "Cmcm", "property": "refractive index and optical absorption", "method": {"name": "r²SCAN with spin–orbit coupling, by independent particles, with the shift that would give HSE06's gap without the coupling, and without excitons, local fields or phonons", "program": "dft", "known_error": "In our tests it missed 15 measured gaps of compounds of Tl, Pb or Bi by 0.4 eV on average, mostly too low, and eight refractive indices were 4% too high."}, "notes": ["Each transition is smeared by 0.1 eV, which limits how well an onset is placed.", "In our tests on five halides of Tl or Pb, HSE06's gap with the coupling was 0.4 to 1.0 eV narrower than the measured one.", "The remaining notes are on the crystal's structure and ground state.", "Without spin–orbit coupling, the gap in r²SCAN+rVV10 of a halide of Tl or Pb is typically about 10% too narrow.", "With spin–orbit coupling a gap in r²SCAN+rVV10 is usually too narrow, so it needn't be nearer the real one than the gap without."], "values": {"refractive_index_at_long_wavelengths": 1.76, "electronic_permittivity": 3.1, "refractive_index_at_589_nm": 1.8, "refractive_index_at_589_nm_by_polarisation": {"along a": 1.8, "along b": 1.81, "along c": 1.79}, "birefringence_at_long_wavelengths": 0.02, "birefringence_at_589_nm": 0.021, "abbe_number": 29, "onset_of_direct_absorption_at_1_per_μm_eV": 5.19, "onset_above_band_gap_eV": 0.34, "onset_of_direct_absorption_at_10_per_μm_eV": 5.22, "direct_absorption_at_589_nm_per_μm": 0, "efficiency_of_an_ideal_solar_cell_0.5_μm_thick_by_direct_absorption_percent": 0.0}, "structure": {"cell": {"a": 4.008, "b": 13.733, "c": 13.674}, "sites": [["Na", "8f", 0, 0.3719, 0.048], ["Li", "4c", 0, 0.8411, 0.25], ["Tl", "4c", 0, 0.1141, 0.25], ["Cl", "4a", 0, 0, 0], ["Cl", "4c", 0, 0.429, 0.25], ["Cl", "8f", 0, 0.2594, 0.616]], "relaxed_in": "r²SCAN+rVV10", "starting_structure": "a calculated one from the Alexandria database"}, "ground_state": {"method": "r²SCAN+rVV10", "program": "dft", "energy_above_hull_meV_per_atom": 27, "magnetic_order": "none"}, "notes_on_the_results": {"notes": ["Every transition is moved up by 0.57 eV, which without the coupling would make the least direct gap 5.60 eV, as in HSE06. The coupling narrows r²SCAN's least direct gap by 0.41 eV, to 4.62 eV, which the shift makes 5.19 eV. It narrows r²SCAN's band gap by 0.40 eV, and the same change turns the 5.25 eV in HSE06 into 4.85 eV.", "Up to 12 eV, the mean ε₂, smoothed by 0.1 eV, has peaks of 2.8 at 5.5 eV, 3.4 at 6.6 eV and 4.1 at 10.3 eV.", "Without the coupling, by the same functional and shift, absorption would reach 1 per μm at 5.60 eV, which is 0.35 eV above its band gap of 5.25 eV; the index at 589 nm would be 1.79; the Abbe number would be 31.2; a film's efficiency would be 0.0%."]}, "run_times": {"this_property": ["r²SCAN single point, 2 runs (16 atoms): 11 s (96 k-points) and 13 s (24 k-points) on 4 vCPUs.", "r²SCAN single point with band energies (16 atoms, 24 k-points, bands at 60 k-points): 9 s on 16 vCPUs (Intel Xeon).", "r²SCAN single point with band energies (16 atoms, 24 k-points, bands at 17 k-points): 18 s on 4 vCPUs (Intel Xeon).", "HSE06 single point with band energies (16 atoms, 12 k-points, bands at 5 k-points): 26 s on 16 vCPUs (Intel Xeon).", "r²SCAN+SOC single point with band energies (16 atoms, 24 k-points, with a search for the band edges over many further k-points): 17 s on 16 vCPUs (Intel Xeon).", "r²SCAN+SOC single point with independent-particle optics (16 atoms, 96 k-points, 2,592-point k-mesh for the optics, 264 bands): 19 min on 16 vCPUs (Intel Xeon).", "r²SCAN single point with independent-particle optics (16 atoms, 96 k-points, 2,592-point k-mesh for the optics, 132 bands): 3.4 min on 16 vCPUs (Intel Xeon).", "r²SCAN single point with independent-particle optics (16 atoms, 48 k-points, 24-point k-mesh for the optics, 132 bands, k·p interpolation between the k-points): 94 s on 4 vCPUs (Intel Xeon).", "Together these used 6.4 vCPU-hours."]}}